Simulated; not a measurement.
{"formula": "CrC6O6", "space_group": "Pnma", "property": "relaxed structure and ground state", "method": {"name": "PBE+D3", "program": "dft", "in_general": "The crystal is relaxed with density functional theory in a plane-wave PAW code, using PBE+D3, with spin. That is PBE, a GGA functional, with the D3(BJ) correction for dispersion forces. DFT starts from a learned potential's guess (PET-MAD or PET-OMat) where that lies near the starting structure, and from the starting structure too where the guess goes far. A few collinear magnetic orders are tried wherever a moment survives, and the relaxation keeps the starting symmetry unless such an order lowers it. All this is at 0 K, for perfectly ordered crystals, without zero-point energy, spin–orbit coupling or a Hubbard U."}, "caution": "Some of these results are doubtful; see the notes after them.", "values": {"volume_Å3_per_atom": 15.55, "density_g_per_cm3": 1.81, "formation_energy_eV_per_atom": -0.761, "band_gap_eV": 3.59, "least_direct_gap_eV": 3.59, "magnetic_order": "none"}, "structure": {"cell": {"a": 11.674, "b": 11.035, "c": 6.276}, "sites": [["Cr", "4c", 0.1274, 0.25, 0.0617], ["C", "4c", 0.0393, 0.25, 0.8082], ["C", "4c", 0.217, 0.25, 0.3127], ["C", "8d", 0.0308, 0.1292, 0.1783], ["C", "8d", 0.2225, 0.1276, 0.9444], ["O", "4c", 0.2719, 0.25, 0.4654], ["O", "4c", 0.4866, 0.25, 0.8469], ["O", "8d", 0.0288, 0.5561, 0.752], ["O", "8d", 0.2208, 0.5526, 0.3732]], "relaxed_in": "PBE+D3", "starting_structure": "a calculated one from the Materials Project", "before_relaxation": {"space_group": "Pnma", "cell": {"a": 11.506, "b": 10.864, "c": 6.204}, "sites": [["Cr", "4c", 0.1278, 0.25, 0.0609], ["C", "4c", 0.0393, 0.25, 0.804], ["C", "4c", 0.2177, 0.25, 0.3158], ["C", "8d", 0.0295, 0.1273, 0.1773], ["C", "8d", 0.224, 0.1256, 0.9426], ["O", "4c", 0.2726, 0.25, 0.4712], ["O", "4c", 0.4864, 0.25, 0.8535], ["O", "8d", 0.0311, 0.5528, 0.7538], ["O", "8d", 0.2192, 0.5491, 0.3697]]}}, "notes_on_the_results": {"notes": ["Relaxed CrC₆O₆: space group Pnma, 52 atoms in the primitive cell, 15.55 Å³ per atom, 1.81 g/cm³", "Neighbours: Cr has 6 C (4 at 1.89 and 2 at 1.90 Å) [CrC₆ octahedron]. C1, C2, C3 and C4 have 1 O at 1.15 Å and 1 Cr at 1.89 to 1.90 Å (O–C–Cr 179 to 180°). O1, O2, O3 and O4 have 1 C at 1.15 Å.", "The strongest bonds, judged by their lengths, form separate CrC₆O₆ groups, and the shortest contact between those is C–O at 3.23 Å.", "DFT ends in this structure both from the starting structure and from a learned potential's guess.", "Formation energy: −0.761 eV per atom, from antiferromagnetic bcc Cr (space group Im-3m), graphite (space group P6_3/mmc) and O₂ molecules.", "D3's coefficients for Cr aren't steady in this crystal. As its lengths go from 85% to 102%, their change moves D3's energy by 15.7 meV per atom, by the program s-dftd3. In our tests of HSE06+D3, crystals in which it moved by over 8 meV per atom typically came out 2% larger in volume than in r²SCAN+rVV10, and others 3% smaller. So this cell and its energy may be false.", "Magnetism: no moments survive from a start with parallel spins.", "Band gap (PBE+D3): 3.59 eV, direct, at Γ."], "on_the_method": {"caveats": ["D3's coefficients for Cr aren't steady in this crystal. As its lengths go from 85% to 102%, their change moves D3's energy by 15.7 meV per atom, by the program s-dftd3. In our tests of HSE06+D3, crystals in which it moved by over 8 meV per atom typically came out 2% larger in volume than in r²SCAN+rVV10, and others 3% smaller. So this cell and its energy may be false.", "D3's coefficients change steeply with this crystal's size, which may have given it a false cell, energy, modulus or magnetic order."]}}, "run_times": {"this_calculation": ["The learned potential PET-OMat, first guess at the structure, which DFT may not use (52 atoms): 15 s on 4 vCPUs (AMD EPYC).", "PBE+D3 single point, 2 runs (52 atoms, spin-polarised): 10 s (16 k-points) and 14 s (12 k-points) on 16 vCPUs (AMD EPYC).", "PBE+D3 relaxation, 4 runs (52 atoms): from 7 s (12 k-points, 2 steps) to 41 s (54 k-points, 2 steps) on 16 vCPUs, summing to 74 s.", "PBE+D3 single point with band energies, 2 runs (52 atoms, 12 k-points): 9 s (bands at 11 k-points) and 25 s (bands at 48 k-points) on 16 vCPUs.", "s-dftd3, D3 dispersion energies at several volumes (52 atoms): 1 s on 4 vCPUs (Intel Xeon).", "Together these used 36 vCPU-minutes."]}}